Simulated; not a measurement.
{"formula": "Ba6Re2ON6", "space_group": "R-3", "property": "electric field gradients and quadrupole couplings", "method": {"name": "r²SCAN", "program": "dft", "known_error": "In our tests on 74 crystals, 83 quadrupole couplings of various elements lay typically 10% from the measured ones, and within 25% four times in five, though small ones can be far off."}, "notes": ["The gradients are for atoms at rest. Vzz is the tensor's principal value of largest size. A coupling is the size of eQVzz/h, for the isotope's tabulated quadrupole moment Q (Stone, IAEA, INDC(NDS)-0833, 2021). The gradients are calculated with harder PAW data than usual, which can change the gradients at elements other than Re by about a tenth.", "Spin–orbit coupling is left out, which can move the gradients at and beside Re. In our tests it moved some heavy elements' by next to nothing, and Bi's in Bi₂Se₃ by over half."], "caution": "Some of these results are doubtful; see the notes after them.", "values": {"sites": {"Ba": {"Vzz_1e21_V_per_m2": 7.11, "asymmetry": 0.88, "isotope": "137Ba", "quadrupole_coupling_size_MHz": 40.6, "highest_NQR_line_MHz": 22.8}, "Re": {"Vzz_1e21_V_per_m2": 72.8, "asymmetry": 0.0, "Vzz_axis": "along c", "isotope": "187Re", "quadrupole_coupling_size_MHz": 3414, "highest_NQR_line_MHz": 1024}, "O": {"Vzz_1e21_V_per_m2": 0.19, "asymmetry": 0.0, "isotope": "17O", "quadrupole_coupling_size_MHz": 0.115, "highest_NQR_line_MHz": 0.035}, "N": {"Vzz_1e21_V_per_m2": 5.98, "asymmetry": 0.4, "isotope": "14N", "quadrupole_coupling_size_MHz": 2.96, "highest_NQR_line_MHz": 2.51}}}, "structure": {"cell": {"a": 8.131, "c": 17.414}, "sites": [["Ba", "18f", 0.0152, 0.4311, 0.7483], ["Re", "6c", 0, 0, 0.2502], ["O", "3a", 0, 0, 0], ["N", "18f", 0.0058, 0.2253, 0.2486]], "relaxed_in": "r²SCAN", "starting_structure": "a calculated one from the Materials Project"}, "ground_state": {"method": "r²SCAN", "program": "dft", "energy_above_hull_meV_per_atom": 2, "magnetic_order": "none", "kind_of_order_is_decided_in_this_method": false}, "notes_on_the_results": {"notes": ["By Löwdin's projections, Re's d orbitals hold 5.31 electrons, and dxy + dx²−y² − (dxz + dyz)/2 − dz² is −0.43, with z along the axis of Vzz. These counts move charge from anions to cations, so they compare only between sites with like neighbours, and to about 0.03 electron. A positive imbalance makes Vzz more positive, but uneven p orbitals, which aren't counted, often outweigh it.", "At Ba, O and N, a coarser mesh of k-points may change the gradient by up to a quarter, or by 0.04 × 10²¹ V/m² where it is small.", "Where the asymmetry is near 1, Vzz's sign and axis say little.", "The remaining notes are on the crystal's structure and ground state.", "No moments are counted, by the atomic spheres and the net moment, but the run that gives the ground state's energy is spin-polarised, which the real crystal may not be. Its spin density's absolute value adds up to 0.08 μB per atom. Other results here may be for a state without spin. A rougher run with a net moment of 2 μB held in the primitive cell lay 9.1 meV per atom lower, so a state with moments probably lies lower.", "The ground state's Fermi level lies about 0.3 eV above a gap of about 2.3 eV, with 2 electrons between them for every 15 atoms."]}, "run_times": {"this_property": ["r²SCAN single point with electric field gradients, 2 runs (15 atoms, 800 eV cutoff): 37 s (324 k-points) and 43 s (640 k-points) on 16 vCPUs (AMD EPYC).", "r²SCAN single point (15 atoms, 324 k-points, spin-polarised): 48 s on 16 vCPUs (AMD EPYC).", "Together these used 34 vCPU-minutes."]}}